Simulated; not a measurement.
{"formula": "C6H14CuN2O5", "space_group": "C2/c", "property": "relaxed structure and formation energy", "method": {"name": "r²SCAN+rVV10", "program": "dft", "known_error": "On molecular and organic crystals with hydrogen in our tests, none with a Hubbard U, it put 14 formation energies 0.1 eV per atom below their measured enthalpies, and made volumes 5% too small, on average. Its competing phases and elements may have used any of our builds. Put on one zero, their energies agreed within 0.13 meV per atom in nine of ten, but about one magnetic run in fifty ended in another state."}, "notes": ["The hull is built from a list of measured and predicted phases of these elements, in the same method. Most of those were relaxed by a learned potential and then loosely by DFT, which in a few left the potential's cell as it was.", "In our tests the cohesive energies of 22 transition metals missed by 0.4 eV per atom on average, and a compound carries its elements' errors in proportion.", "The formation energy leaves out zero-point energy, which matters with so much hydrogen, and in our tests those of compounds rich in N–H bonds lay 0.06 to 0.19 eV per atom below their measured enthalpies.", "The cohesive energy is relative to free atoms, and not to free molecules.", "An organic compound can lie far above the hull and still keep, since its bonds change only over high barriers.", "The groups are judged by their atoms' distances, and leave out bonds to metals.", "A label such as H1 counts that element's sites, in the structure's order.", "The formation energy is relative to N₂ molecules, H₂ molecules, fcc Cu, graphite and O₂ molecules.", "Our list of phases has no other structure of this formula, so none was compared.", "r²SCAN binds monovalent Cu in oxides too weakly against divalent Cu and the metal, by about 0.1 eV for each Cu atom in our test against measurement. So it makes Cu₂O unstable against CuO and Cu, though the real one is stable.", "Without a U, the gap in r²SCAN+rVV10 of a compound with moments on an open d shell can be several times too narrow.", "r²SCAN+rVV10 can choose the wrong magnetic order, or give one to a crystal that really has none."], "caution": "Some of these results are doubtful; see the notes after them.", "values": {"formation_energy_eV_per_atom": -0.554, "energy_above_hull_meV_per_atom": 103, "cohesive_energy_eV_per_atom": 4.37, "band_gap_eV": 1.91, "gap_is_direct": true, "least_direct_gap_eV": 1.91, "density_g_per_cm3": 1.87, "volume_Å3_per_atom": 8.17, "magnetic_order": "antiferromagnetic", "kind_of_order_is_decided_in_this_method": false, "net_moment_μB_per_formula_unit": 0.0, "covalent_groups_of_non_metals_per_formula_unit": {"C3H6NO2": 2, "H2O": 1}, "dimensions_of_bonding": 0, "is_polar": false, "nearest_neighbours_Å": {"H–O": 0.98, "N–H": 1.02, "H–C": 1.09, "C–O": 1.24, "Cu–O": 1.96}, "neighbours": {"N": "2 H at 1.02 Å (109° apart), 1 C at 1.48 Å and 1 Cu at 1.98 Å (C–N–Cu 108°)", "H1": "1 O at 0.98 Å, facing 1 O at 1.76 Å (O–H···O 165°)", "H2, H3, H4 and H7": "1 C at 1.09 to 1.10 Å", "H5 and H6": "1 N at 1.02 Å, facing 1 O at 1.96 to 1.97 Å (N–H···O 156 to 167°)", "Cu": "4 O (2 at 1.96 and 2 at 2.57 Å) and 2 N at 1.98 Å", "C1": "3 H at 1.09 Å and 1 C at 1.52 Å", "C2": "2 O at 1.24 and 1.28 Å (123° apart) and 1 C at 1.53 Å", "C3": "1 H at 1.10 Å, 1 N at 1.48 Å and 2 C at 1.52 and 1.53 Å", "O1": "2 H at 0.98 Å (105° apart) and 2 Cu at 2.57 Å (Cu–O–Cu 114°)", "O2": "1 C at 1.28 Å and 1 Cu at 1.96 Å (C–O–Cu 114°)", "O3": "1 C at 1.24 Å"}, "shortest_distances_of_other_pairs_Å": {"Cu–C": 2.75}, "lowest_mixture_of_other_formulas": [{"formula": "(NH4)2CO3·H2O", "space_group": "Pnma", "share_of_atoms": 0.304, "formation_energy_eV_per_atom": -0.855, "structure_is_from": "OQMD"}, {"formula": "NH3·H2O", "space_group": "Pbca", "share_of_atoms": 0.25, "formation_energy_eV_per_atom": -0.675}, {"formula": "H2O", "space_group": "R-3", "share_of_atoms": 0.214, "formation_energy_eV_per_atom": -1.067, "structure_is_from": "the Materials Project"}, {"formula": "C", "share_of_atoms": 0.196}, {"formula": "Cu", "share_of_atoms": 0.036}], "energy_above_that_mixture_meV_per_atom": 103}, "measured": ["Measured at 193 K: a = 12.061 Å, b = 9.564 Å, c = 8.887 Å and β = 110.68° (Journal of the American Chemical Society, 2005; COD 4100662). The relaxed volume is 4.6% smaller. In the measured cell, the relaxed fractional coordinates put every atom but H within 0.07 Å of its measured place, and every H within 0.23 Å. A measured place of H is often rough, above all where it was found with X-rays, which hardly see H and put it too near the atom that it is bonded to.", "Measured: volume 8.56 Å³/atom (193 K, diffraction)."], "structure": {"cell": {"a": 11.906, "b": 9.45, "c": 8.599, "beta": 108.93}, "sites": [["N", "8f", 0.1485, 0.0908, 0.4935], ["H", "8f", 0.0685, 0.2119, 0.7702], ["H", "8f", 0.0697, 0.4502, 0.8869], ["H", "8f", 0.1179, 0.4053, 0.2932], ["H", "8f", 0.1154, 0.3917, 0.4983], ["H", "8f", 0.1348, 0.1358, 0.3807], ["H", "8f", 0.174, 0.1675, 0.5821], ["H", "8f", 0.2288, 0.0751, 0.9101], ["Cu", "4a", 0, 0, 0], ["C", "8f", 0.1329, 0.4626, 0.4087], ["C", "8f", 0.2155, 0.1305, 0.1398], ["C", "8f", 0.2412, 0.0194, 0.0261], ["O", "4e", 0, 0.851, 0.25], ["O", "8f", 0.1092, 0.1371, 0.1436], ["O", "8f", 0.2041, 0.2896, 0.7776]], "relaxed_in": "r²SCAN+rVV10", "before_relaxation": {"source": "a measured one from the Crystallography Open Database", "space_group": "C2/c", "cell": {"a": 12.061, "b": 9.564, "c": 8.887, "beta": 110.68}, "sites": [["N", "8f", 0.1466, 0.0882, 0.4938], ["H", "8f", 0.057, 0.203, 0.769], ["H", "8f", 0.0807, 0.454, 0.893], ["H", "8f", 0.1198, 0.4216, 0.3021], ["H", "8f", 0.1248, 0.4004, 0.483], ["H", "8f", 0.135, 0.127, 0.394], ["H", "8f", 0.166, 0.158, 0.567], ["H", "8f", 0.2294, 0.071, 0.9297], ["Cu", "4a", 0, 0, 0], ["C", "8f", 0.1356, 0.4676, 0.4061], ["C", "8f", 0.2145, 0.1281, 0.1455], ["C", "8f", 0.24, 0.0208, 0.0325], ["O", "4e", 0, 0.8483, 0.25], ["O", "8f", 0.1095, 0.1321, 0.1474], ["O", "8f", 0.2057, 0.2912, 0.774]]}}, "notes_on_the_results": {"notes": ["DFT reaches this structure both by itself and after a learned potential has taken the relaxation's first steps. No distortion of lower symmetry was looked for, except any that an order of spins or orbitals brings, so the crystal may be unstable against one.", "The lowest orders that were compared lie within 1 meV per magnetic atom of each other, so in this method the crystal would order only below about 10 K, if at all, unless other pairs of spins couple more strongly.", "Some of its opposed spins lie within one molecule or ion, so they may only be paired there, with no long-range order.", "Through its 2 N and 4 O, Cu shares corners with 2 Cu (Cu–O–Cu 114°). That count leaves out C.", "The strongest bonds, judged by their lengths, form separate CuC₆O₄N₂H₁₂ and H₂O groups, and the shortest contact between those is H–O at 1.76 Å. Between atoms other than H it is Cu–O at 2.57 Å.", "The relaxed crystal is itself among the listed phases, and the Materials Project or the COD lists a sample in its space group.", "The magnetic order is undecided, since the lowest states are too close to rank with confidence.", "The gap depends on the order: in r²SCAN+rVV10 and on the same k-points, another state, with a net moment of 1.0 μB per formula unit, has a gap that is 0.08 eV narrower.", "The band gap is direct, at the zone-boundary point k = (0.5, 0.5, 0). The valence bands are as high at the zone-boundary point k = (1, 0, 0), to within 0.01 eV. The conduction bands are as low at Γ, to within 0.01 eV. Here k is in the reciprocal axes of the conventional cell."]}, "run_times": {"relaxation_and_ground_state": ["The learned potential PET-MAD, first guess at the structure, which DFT may not use (56 atoms): 22 s on 4 vCPUs (Intel Xeon).", "r²SCAN+rVV10 single point, 13 runs: from 6 s (56 atoms, 18 k-points, light settings) to 23 s (112 atoms, 18 k-points, spin-polarised, light settings) on 16 vCPUs, summing to 2.8 min.", "r²SCAN+rVV10 relaxation, 4 runs (56 atoms, spin-polarised): from 23 s (12 k-points, 9 steps) to 45 s (24 k-points, 13 steps) on 16 vCPUs (AMD EPYC), summing to 2.5 min.", "r²SCAN+rVV10 single point with band energies, 2 runs (56 atoms, 100 k-points, spin-polarised): 51 s (bands at 87 k-points) and 72 s (bands at 139 k-points) on 16 vCPUs.", "Together these used 2.0 vCPU-hours."]}}